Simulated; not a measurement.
{"formula": "La2ZnGe2", "space_group": "C2/m", "property": "plasma frequency and Fermi velocity", "method": {"name": "r²SCAN", "program": "The DFT code and BoltzTraP2 26.3.1", "known_error": "In our tests on 28 metals, its plasma frequencies missed the measured ones by 13% in the median and were mostly too high, most of all in the magnets Fe and FeSn, at 1.7 and 2.6 times the measured."}, "notes": ["BoltzTraP2 interpolated the bands from 614 irreducible k-points. The sums over the Fermi surface are at 300 K, without spin–orbit coupling. The plasma frequency is Drude's, unscreened. All electrons are taken to have one mean free path λ, which isn't calculated. Correlations that make electrons heavier are left out.", "These are the figures of the magnetic order that is given, and can change much with that order."], "caution": "The crystal's structure or ground state is in some doubt; see the notes after the results.", "structure": {"cell": {"a": 11.382, "b": 4.298, "c": 10.927, "beta": 111.41}, "sites": [["La", "4i", 0.0888, 0, 0.4123], ["La", "4i", 0.3033, 0, 0.8538], ["Zn", "4i", 0.4255, 0, 0.1842], ["Ge", "4i", 0.0445, 0, 0.9117], ["Ge", "4i", 0.3419, 0, 0.3607]], "relaxed_in": "r²SCAN", "starting_structure": "a calculated one from the Alexandria database"}, "values": {"plasma_frequency_eV": 2.05, "rms_fermi_velocity_1e5_m_per_s": 2.99, "resistivity_times_mean_free_path_1e-16_ohm_m2": 38.9, "lowest_plasma_frequency_eV": 1.68, "highest_plasma_frequency_eV": 2.44, "resistivity_times_mean_free_path_along_best_axis_1e-16_ohm_m2": 28.6, "resistivity_times_mean_free_path_along_worst_axis_1e-16_ohm_m2": 54.5, "spin_polarisation_of_current_percent": 8}, "ground_state": {"method": "r²SCAN", "program": "dft", "energy_above_hull_meV_per_atom": 31, "magnetic_order": "ferromagnetic", "kind_of_order_is_decided_in_this_method": false}, "notes_on_the_results": {"notes": ["The plasma frequency is 2.44 eV along b, 1.96 at 9° from the normal to the ab plane and 1.68 at 9° from a, with a root mean square of 2.05.", "The resistivity times λ is 28.6 × 10⁻¹⁶ Ω m² along b, 41.9 at 2° from c and 54.5 at 2° from the normal to the bc plane, with a harmonic mean of 38.9.", "The mean plasma frequency is 1.51 eV for the majority spin and 1.39 eV for the minority spin, which add in squares. In these sums the two spins have 0.17 and 0.28 states per eV and atom, with root-mean-square velocities of 3.56 and 2.58 × 10⁵ m/s. With one relaxation time, the current's spin polarisation is 8%, in favour of the majority spin.", "The remaining notes are on the crystal's structure and ground state.", "The magnetic order is undecided, since a rougher run with opposed spins, which are slight within the atomic spheres, ended near or below parallel spins and wasn't followed up. DFT often gives a metal weak moments that the real one lacks, so this one's may not be real."]}, "run_times": {"this_property": ["r²SCAN single point with band energies, 5 runs (10 atoms, 400 k-points, spin-polarised): from 38 s (bands at 85 k-points) to 74 s (bands at 614 k-points) on 16 vCPUs (AMD EPYC), summing to 5.4 min.", "BoltzTraP2, band interpolation and Boltzmann transport, 3 runs (10 atoms, 9 bands): from 3 s (85 irreducible k-points) to 5 s (614 irreducible k-points) on 4 vCPUs (AMD EPYC), summing to 12 s.", "Together these used 87 vCPU-minutes."]}}